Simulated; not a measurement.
{"formula": "ZnNiSi2O6", "space_group": "C2/c", "property": "relaxed structure and formation energy", "method": {"name": "r²SCAN+U (U = 2.4 eV on Ni)", "program": "dft", "known_error": "On oxides and halides with a U in our tests, it missed measured formation enthalpies by 0.03 eV per atom and volumes by 1% on average. Its competing phases and elements may have used any of our builds. Put on one zero, their energies agreed within 0.13 meV per atom in nine of ten, but about one magnetic run in fifty ended in another state."}, "notes": ["A learned potential took the relaxation's first steps, and DFT finished it. No distortion of lower symmetry was looked for, except any that an order of spins or orbitals brings, so the crystal may be unstable against one.", "The hull is built from a list of measured and predicted phases of these elements, in the same method. Most of those were relaxed by a learned potential and then loosely by DFT, which in a few left the potential's cell as it was.", "The energies of the metals with a U, and of O₂, F₂ and Cl₂, each have a shift that is fitted to measured formation enthalpies.", "A label such as O1 counts that element's sites, in the structure's order.", "The formation energy is relative to hcp Zn, Ni's fitted energy, diamond Si and O₂'s fitted energy.", "Our list of phases has no other structure of this formula, so none was compared.", "The relaxed crystal is itself among the listed phases, one from the Materials Project.", "Its gap is called direct or indirect in the zone of the magnetic cell, which is twice as large as the crystal's primitive cell and folds its bands.", "In our tests on oxides of divalent Mn or Ni, the gap in r²SCAN with a U was mostly too narrow, by up to 1.8 eV.", "r²SCAN+U can choose the wrong magnetic order, or give one to a crystal that really has none."], "values": {"formation_energy_eV_per_atom": -2.464, "energy_above_hull_meV_per_atom": 11, "band_gap_eV": 4.16, "gap_is_direct": true, "least_direct_gap_eV": 4.16, "density_g_per_cm3": 4.26, "volume_Å3_per_atom": 10.77, "magnetic_order": "antiferromagnetic", "kind_of_order_is_decided_in_this_method": true, "net_moment_μB_per_formula_unit": 0.0, "dimensions_of_bonding": 3, "is_polar": false, "nearest_neighbours_Å": {"Si–O": 1.61, "Zn–O": 1.93, "Ni–O": 2.03}, "neighbours": {"Zn": "4 O (2 at 1.93 and 2 at 2.03 Å) [ZnO₄, with angles of 89, 92, 97 and 171°]", "Ni": "6 O (2 at 2.03, 2 at 2.09 and 2 at 2.19 Å) [NiO₆ octahedron, angles 83 to 100°]", "Si": "4 O (1 at 1.61, 2 at 1.63 and 1 at 1.64 Å) [SiO₄ tetrahedron, angles 107 to 116°]", "O1": "1 Si at 1.61 Å, 1 Zn at 1.93 Å and 1 Ni at 2.09 Å", "O2": "1 Si at 1.63 Å, 2 Ni at 2.03 and 2.19 Å and 1 Zn at 2.03 Å", "O3": "2 Si at 1.63 and 1.64 Å (139° apart)"}, "shortest_distances_of_other_pairs_Å": {"Zn–Ni": 2.93, "Zn–Si": 3.04, "Si–Si": 3.06, "Ni–Ni": 3.16, "Ni–Si": 3.23}, "lowest_mixture_of_other_formulas": [{"formula": "Ni2SiO4", "space_group": "Fd-3m", "share_of_atoms": 0.35, "formation_energy_eV_per_atom": -2.048, "structure_is_from": "the Materials Project"}, {"formula": "Zn2SiO4", "space_group": "R-3", "share_of_atoms": 0.35, "formation_energy_eV_per_atom": -2.347, "structure_is_from": "the Materials Project"}, {"formula": "SiO2", "space_group": "P3_221", "share_of_atoms": 0.3, "formation_energy_eV_per_atom": -3.12, "structure_is_from": "the Materials Project"}], "energy_above_that_mixture_meV_per_atom": 11}, "structure": {"cell": {"a": 9.667, "b": 9.022, "c": 5.269, "beta": 110.45}, "sites": [["Zn", "4e", 0, 0.239, 0.25], ["Ni", "4e", 0, 0.9031, 0.25], ["Si", "8f", 0.1967, 0.4141, 0.7352], ["O", "8f", 0.1204, 0.2562, 0.6277], ["O", "8f", 0.1231, 0.0835, 0.1491], ["O", "8f", 0.1421, 0.4715, 0.9782]], "relaxed_in": "r²SCAN+U (U = 2.4 eV on Ni)", "before_relaxation": {"source": "a calculated one from the Materials Project", "space_group": "C2/c", "cell": {"a": 9.799, "b": 9.176, "c": 5.338, "beta": 110.92}, "sites": [["Zn", "4e", 0, 0.2368, 0.25], ["Ni", "4e", 0, 0.9013, 0.25], ["Si", "8f", 0.1964, 0.415, 0.7335], ["O", "8f", 0.1199, 0.2579, 0.6289], ["O", "8f", 0.1233, 0.0828, 0.1482], ["O", "8f", 0.1427, 0.4732, 0.9748]]}}, "notes_on_the_results": {"notes": ["Through its 4 O, Zn shares edges with 3 Ni, and corners with 4 Si. Through its 6 O, Ni shares edges with 3 Zn and 2 Ni, and corners with 6 Si. Through its 4 O, Si shares corners with 2 Zn, 3 Ni and 2 Si (Si–O–Si 139°).", "Occupations of the d shells' natural orbitals, out of 1 for each spin, with U = 2.4 eV on Ni: Ni, majority 1.00 × 5 and minority 1.00 × 3, 0.13, 0.11."]}, "run_times": {"relaxation_and_ground_state": ["The learned potential PET-OMat, first guess at the structure, which DFT may not use (20 atoms): 10 s on 4 vCPUs (AMD EPYC).", "r²SCAN+U single point, 14 runs: from 6 s (20 atoms, 32 k-points, spin-polarised, light settings) to 54 s (40 atoms, 84 k-points, spin-polarised) on 4 vCPUs, summing to 5.5 min.", "r²SCAN+U single point, 3 runs (spin-polarised): from 6 s (40 atoms, 16 k-points, light settings) to 12 s (20 atoms, 175 k-points) on 16 vCPUs, summing to 26 s.", "r²SCAN+U relaxation (20 atoms, 48 k-points, spin-polarised, 6 steps): 9 s on 16 vCPUs (AMD EPYC).", "r²SCAN+U single point with band energies (40 atoms, 84 k-points, bands at 66 k-points, spin-polarised): 2.4 min on 16 vCPUs (Intel Xeon).", "r²SCAN+U single point with band energies (40 atoms, 84 k-points, bands at 11 k-points, spin-polarised): 4 s on one H100 GPU.", "Together these used 70 vCPU-minutes and 4 s of an H100."]}}